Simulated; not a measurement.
{"material": "monolayer PdSe₂ on HfN(100)", "family": "contacts to monolayer semiconductors", "design": {"channel": "PdSe2", "contact": "HfN", "face": null}, "system": "monolayer PdSe₂ on HfN(100)", "channel": "PdSe₂", "contact": "HfN", "contact_structure": "rock salt", "contact_face": "(100)", "method": "One unstrained sheet on a slab of the contact, relaxed in r²SCAN+rVV10 by our DFT code, with 0.1 eV of Gaussian smearing, from a structure that the learned potential PET-MAD had chosen and relaxed. The free sheet's HSE06 band edges, with spin–orbit shifts from r²SCAN in VASP, are placed by the electrostatic potential at the sheet's innermost atoms. The values are the cells' weighted mean.", "check_against_measurements": {"summary": "Against published spectra of 18 monolayers on clean conductors (such as those of Bruix et al.), hole barriers were 0.20 eV off (root mean square, and 0.64 at worst), and the change from one channel to another 0.13 eV off, while three monolayer transistors' electron barriers (Xing et al. and Liu et al.) were 0.16 to 0.63 eV under the calculated ones. The change from one contact to another is much less sure: in those spectra it was 0.23 eV off, no better than predicting no change (0.20), and in devices, mostly of thicker flakes that were calculated as one sheet, it was 0.34 eV off against 0.42, a gain that rests on one laboratory's series, with only 5 of 14 large calculated changes measured at half their size or more. One more measured contact gave no result, as its relaxation didn't settle. A later comparison, with one spectrum each of MoSSe, WSSe, PtTe₂, phosphorene, arsenene and PbI₂ (such as that of Sakano et al.), was worse: their hole barriers were 0.38 eV off (0.73 for phosphorene), and a change of channel 0.41 eV, against 0.73 for predicting none. Beyond those, only the dichalcogenides of Mo and W, PtSe₂, InSe and GaSe were compared. The other properties, the metallic compounds and most of the other contacts weren't.", "properties": {"electron barrier": {"bar": "missed, with an error of 0.23 eV in a change of contact in spectra, against 0.20 for predicting no change, though it met the bar in devices and, over all the spectra, for a change of channel", "least_change_taken_as_resolved": "0.45 eV"}, "hole barrier": {"bar": "missed, with an error of 0.23 eV in a change of contact in spectra, against 0.20 for predicting no change, though it met the bar in devices and, over all the spectra, for a change of channel", "least_change_taken_as_resolved": "0.45 eV"}}, "failed": {"a barrier's change between two contacts, against spectra": "an error in a change of 0.23 eV, against a bar of 0.40 and 0.20 for predicting no change, though it beat that against devices"}}, "limits": "This is an ideal, clean and static contact to an undoped sheet, unlike a metal that is evaporated straight onto one. The free sheet's edges are moved rigidly, which leaves out the contact's screening of the gap and the mixing of their states. Barriers read from transistors can be far lower. Only pure Fe, Co and Ni have spin, and no charge density wave is looked for, though a contact's free top layer can relax into one. The sheet can shift one thin slab's work function by up to about 0.3 eV.", "caution": "Some of these results are doubtful; see the notes after them.", "definitions": "The electron barrier is the sheet's conduction edge less the Fermi level, and the hole barrier the Fermi level less its valence edge. The spacing is between the two facing planes of atoms. The work of separation parts the two without letting either relax.", "free_sheet": {"structure": "pentagonal", "lattice_A": [5.642, 5.847], "ionisation_energy_eV": 5.971, "electron_affinity_eV": 3.726}, "values": {"electron_barrier_eV": 1.108, "hole_barrier_eV": 1.137, "work_function_of_slab_underside_eV": 2.247, "vacuum_level_change_on_adding_sheet_eV": 2.856, "rigid_work_of_separation_J_per_m2": 3.939, "spacing_between_outer_planes_A": 2.624}, "cells": [{"contact_thickness": "4 planes", "contact_strains": [0.0159, -0.0197], "area_A2": 131.93, "weight": 0.5, "values": {"electron_barrier_eV": 1.235, "hole_barrier_eV": 1.01, "work_function_of_slab_underside_eV": 2.222, "vacuum_level_change_on_adding_sheet_eV": 2.923, "rigid_work_of_separation_J_per_m2": 4.279, "spacing_between_outer_planes_A": 2.618}, "largest_force_eV_per_A": 0.04, "structure_from_learned_potential": {"cell_A": [[11.283, 0.0, 0.0], [0.0, 11.693, 0.0], [0.0, 0.0, 26.636]], "symbols": ["Se", "Se", "Pd", "Pd", "Se", "Se", "Se", "Se", "Pd", "Pd", "Se", "Se", "Se", "Se", "Pd", "Pd", "Se", "Se", "Se", "Se", "Pd", "Pd", "Se", "Se", "Hf", "Hf", "Hf", "Hf", "Hf", "Hf", "Hf", "Hf", "Hf", "Hf", "Hf", "Hf", "Hf", "N", "N", "N", "N", "N", "N", "N", "N", "N", "N", "N", "N", "N", "Hf", "Hf", "Hf", "Hf", "Hf", "Hf", "Hf", "Hf", "Hf", "Hf", "Hf", "Hf", "Hf", "N", "N", "N", "N", "N", "N", "N", "N", "N", "N", "N", "N", "N", "Hf", "Hf", "Hf", "Hf", "Hf", "Hf", "Hf", "Hf", "Hf", "Hf", "Hf", "Hf", "Hf", "N", "N", "N", "N", "N", "N", "N", "N", "N", "N", "N", "N", "N", "Hf", "Hf", "Hf", "Hf", "Hf", "Hf", "Hf", "Hf", "Hf", "Hf", "Hf", "Hf", "Hf", "N", "N", "N", "N", "N", "N", "N", "N", "N", "N", "N", "N", "N"], "positions_A": [[4.102, 2.758, 19.339], [5.052, 6.458, 18.568], [5.146, 4.202, 17.552], [8.288, 7.064, 16.771], [5.916, 7.988, 16.861], [7.195, 4.911, 16.416], [3.084, 9.327, 18.785], [4.706, 12.022, 19.636], [5.266, 10.127, 18.06], [7.97, 13.054, 16.592], [5.566, 13.798, 16.336], [6.966, 10.911, 16.584], [9.45, 3.393, 16.461], [10.506, 6.229, 17.598], [11.75, 4.245, 16.697], [14.176, 7.159, 17.77], [12.117, 7.707, 16.638], [14.13, 5.054, 16.58], [9.136, 9.308, 16.701], [10.355, 12.326, 16.548], [11.426, 10.05, 16.39], [14.376, 12.741, 17.962], [12.908, 13.84, 16.428], [13.777, 10.635, 16.802], [0.861, 7.18, 13.912], [2.615, 9.912, 13.956], [0.005, 0.049, 14.059], [1.754, 2.724, 13.959], [3.458, 5.4, 13.964], [5.2, 8.082, 13.926], [6.931, 10.794, 13.933], [4.367, 0.948, 13.968], [6.099, 3.612, 14.159], [7.792, 6.276, 13.999], [9.535, 9.004, 14.029], [8.734, 1.786, 14.038], [10.392, 4.452, 14.03], [7.372, 8.539, 13.813], [9.112, 11.223, 13.765], [6.557, 1.318, 13.711], [8.237, 4.023, 13.704], [9.976, 6.717, 13.867], [0.429, 9.443, 13.789], [2.203, 0.43, 13.799], [10.872, 2.262, 13.738], [1.268, 4.955, 13.775], [3.037, 7.658, 13.89], [4.765, 10.351, 13.863], [3.923, 3.182, 13.785], [5.608, 5.861, 13.819], [9.981, 6.746, 11.589], [0.434, 9.444, 11.589], [9.113, 11.243, 11.589], [10.849, 2.249, 11.589], [1.302, 4.947, 11.589], [3.038, 7.646, 11.589], [4.774, 10.344, 11.589], [2.17, 0.45, 11.589], [3.906, 3.148, 11.589], [5.642, 5.847, 11.589], [7.377, 8.545, 11.589], [6.51, 1.349, 11.589], [8.245, 4.048, 11.589], [5.208, 8.095, 11.72], [6.944, 10.794, 11.72], [4.34, 0.9, 11.72], [6.076, 3.598, 11.72], [7.811, 6.296, 11.72], [9.547, 8.995, 11.72], [0.0, 0.0, 11.72], [8.679, 1.799, 11.72], [10.415, 4.497, 11.72], [0.868, 7.196, 11.72], [2.604, 9.894, 11.72], [1.736, 2.698, 11.72], [3.472, 5.397, 11.72], [7.811, 6.296, 9.375], [9.547, 8.995, 9.375], [6.944, 10.794, 9.375], [8.679, 1.799, 9.375], [10.415, 4.497, 9.375], [0.868, 7.196, 9.375], [2.604, 9.894, 9.375], [0.0, 0.0, 9.375], [1.736, 2.698, 9.375], [3.472, 5.397, 9.375], [5.208, 8.095, 9.375], [4.34, 0.9, 9.375], [6.076, 3.598, 9.375], [3.038, 7.646, 9.309], [4.774, 10.344, 9.309], [2.17, 0.45, 9.309], [3.906, 3.148, 9.309], [5.642, 5.847, 9.309], [7.377, 8.545, 9.309], [9.113, 11.243, 9.309], [6.51, 1.349, 9.309], [8.245, 4.048, 9.309], [9.981, 6.746, 9.309], [0.434, 9.444, 9.309], [10.849, 2.249, 9.309], [1.302, 4.947, 9.309], [5.642, 5.847, 7.192], [7.377, 8.545, 7.192], [4.774, 10.344, 7.192], [6.51, 1.349, 7.192], [8.245, 4.048, 7.192], [9.981, 6.746, 7.192], [0.434, 9.444, 7.192], [9.113, 11.243, 7.192], [10.849, 2.249, 7.192], [1.302, 4.947, 7.192], [3.038, 7.646, 7.192], [2.17, 0.45, 7.192], [3.906, 3.148, 7.192], [0.868, 7.196, 7.0], [2.604, 9.894, 7.0], [0.0, 0.0, 7.0], [1.736, 2.698, 7.0], [3.472, 5.397, 7.0], [5.208, 8.095, 7.0], [6.944, 10.794, 7.0], [4.34, 0.9, 7.0], [6.076, 3.598, 7.0], [7.811, 6.296, 7.0], [9.547, 8.995, 7.0], [8.679, 1.799, 7.0], [10.415, 4.497, 7.0]]}, "structure_after_dft": {"cell_A": [[11.283, 0.0, 0.0], [0.0, 11.693, 0.0], [0.0, 0.0, 26.636]], "symbols": ["Se", "Se", "Pd", "Pd", "Se", "Se", "Se", "Se", "Pd", "Pd", "Se", "Se", "Se", "Se", "Pd", "Pd", "Se", "Se", "Se", "Se", "Pd", "Pd", "Se", "Se", "Hf", "Hf", "Hf", "Hf", "Hf", "Hf", "Hf", "Hf", "Hf", "Hf", "Hf", "Hf", "Hf", "N", "N", "N", "N", "N", "N", "N", "N", "N", "N", "N", "N", "N", "Hf", "Hf", "Hf", "Hf", "Hf", "Hf", "Hf", "Hf", "Hf", "Hf", "Hf", "Hf", "Hf", "N", "N", "N", "N", "N", "N", "N", "N", "N", "N", "N", "N", "N", "Hf", "Hf", "Hf", "Hf", "Hf", "Hf", "Hf", "Hf", "Hf", "Hf", "Hf", "Hf", "Hf", "N", "N", "N", "N", "N", "N", "N", "N", "N", "N", "N", "N", "N", "Hf", "Hf", "Hf", "Hf", "Hf", "Hf", "Hf", "Hf", "Hf", "Hf", "Hf", "Hf", "Hf", "N", "N", "N", "N", "N", "N", "N", "N", "N", "N", "N", "N", "N"], "positions_A": [[3.711, 2.157, 19.513], [4.134, 5.616, 19.687], [4.888, 3.756, 18.032], [7.821, 6.794, 16.627], [5.394, 7.534, 16.658], [6.74, 4.61, 16.656], [3.625, 7.997, 19.713], [4.76, 11.733, 19.665], [4.586, 9.514, 17.992], [7.753, 12.63, 16.58], [5.444, 13.583, 16.448], [6.401, 10.546, 16.684], [9.373, 3.068, 16.62], [10.219, 5.621, 16.769], [11.837, 3.704, 16.678], [13.905, 6.538, 18.04], [12.043, 7.445, 16.704], [14.142, 4.636, 16.556], [8.805, 9.029, 16.643], [10.156, 11.97, 16.678], [11.134, 9.706, 16.486], [14.406, 12.125, 17.851], [12.876, 13.236, 16.375], [13.715, 10.086, 16.641], [0.856, 7.169, 14.009], [2.608, 9.907, 14.036], [0.036, 0.02, 14.262], [1.723, 2.749, 14.101], [3.488, 5.416, 14.069], [5.22, 8.11, 14.097], [6.95, 10.813, 14.139], [4.326, 0.939, 14.094], [6.09, 3.569, 14.282], [7.784, 6.295, 14.056], [9.541, 9.011, 14.1], [8.733, 1.764, 14.172], [10.371, 4.459, 14.3], [7.36, 8.555, 13.794], [9.128, 11.219, 13.801], [6.537, 1.321, 13.768], [8.234, 4.058, 13.82], [9.971, 6.771, 13.825], [0.443, 9.443, 13.799], [2.208, 0.397, 13.764], [10.86, 2.225, 13.812], [1.253, 4.982, 13.817], [3.033, 7.636, 13.872], [4.759, 10.359, 13.849], [3.911, 3.154, 13.825], [5.628, 5.843, 13.826], [9.981, 6.746, 11.648], [0.434, 9.444, 11.648], [9.113, 11.243, 11.648], [10.849, 2.249, 11.648], [1.302, 4.947, 11.648], [3.038, 7.646, 11.648], [4.774, 10.344, 11.648], [2.17, 0.45, 11.648], [3.906, 3.148, 11.648], [5.642, 5.847, 11.648], [7.377, 8.545, 11.648], [6.51, 1.349, 11.648], [8.245, 4.048, 11.648], [5.208, 8.095, 11.778], [6.944, 10.794, 11.778], [4.34, 0.9, 11.778], [6.076, 3.598, 11.778], [7.811, 6.296, 11.778], [9.547, 8.995, 11.778], [0.0, 0.0, 11.778], [8.679, 1.799, 11.778], [10.415, 4.497, 11.778], [0.868, 7.196, 11.778], [2.604, 9.894, 11.778], [1.736, 2.698, 11.778], [3.472, 5.397, 11.778], [7.811, 6.296, 9.438], [9.547, 8.995, 9.438], [6.944, 10.794, 9.438], [8.679, 1.799, 9.438], [10.415, 4.497, 9.438], [0.868, 7.196, 9.438], [2.604, 9.894, 9.438], [0.0, 0.0, 9.438], [1.736, 2.698, 9.438], [3.472, 5.397, 9.438], [5.208, 8.095, 9.438], [4.34, 0.9, 9.438], [6.076, 3.598, 9.438], [3.038, 7.646, 9.376], [4.774, 10.344, 9.376], [2.17, 0.45, 9.376], [3.906, 3.148, 9.376], [5.642, 5.847, 9.376], [7.377, 8.545, 9.376], [9.113, 11.243, 9.376], [6.51, 1.349, 9.376], [8.245, 4.048, 9.376], [9.981, 6.746, 9.376], [0.434, 9.444, 9.376], [10.849, 2.249, 9.376], [1.302, 4.947, 9.376], [5.642, 5.847, 7.266], [7.377, 8.545, 7.266], [4.774, 10.344, 7.266], [6.51, 1.349, 7.266], [8.245, 4.048, 7.266], [9.981, 6.746, 7.266], [0.434, 9.444, 7.266], [9.113, 11.243, 7.266], [10.849, 2.249, 7.266], [1.302, 4.947, 7.266], [3.038, 7.646, 7.266], [2.17, 0.45, 7.266], [3.906, 3.148, 7.266], [0.868, 7.196, 7.076], [2.604, 9.894, 7.076], [0.0, 0.0, 7.076], [1.736, 2.698, 7.076], [3.472, 5.397, 7.076], [5.208, 8.095, 7.076], [6.944, 10.794, 7.076], [4.34, 0.9, 7.076], [6.076, 3.598, 7.076], [7.811, 6.296, 7.076], [9.547, 8.995, 7.076], [8.679, 1.799, 7.076], [10.415, 4.497, 7.076]]}}, {"contact_thickness": "5 planes", "contact_strains": [0.0159, -0.0197], "area_A2": 131.93, "weight": 0.5, "values": {"electron_barrier_eV": 0.98, "hole_barrier_eV": 1.265, "work_function_of_slab_underside_eV": 2.272, "vacuum_level_change_on_adding_sheet_eV": 2.789, "rigid_work_of_separation_J_per_m2": 3.6, "spacing_between_outer_planes_A": 2.631}, "largest_force_eV_per_A": 0.022, "structure_from_learned_potential": {"cell_A": [[11.283, 0.0, 0.0], [0.0, 11.693, 0.0], [0.0, 0.0, 29.022]], "symbols": ["Se", "Se", "Pd", "Pd", "Se", "Se", "Se", "Se", "Pd", "Pd", "Se", "Se", "Se", "Se", "Pd", "Pd", "Se", "Se", "Se", "Se", "Pd", "Pd", "Se", "Se", "Hf", "Hf", "Hf", "Hf", "Hf", "Hf", "Hf", "Hf", "Hf", "Hf", "Hf", "Hf", "Hf", "N", "N", "N", "N", "N", "N", "N", "N", "N", "N", "N", "N", "N", "Hf", "Hf", "Hf", "Hf", "Hf", "Hf", "Hf", "Hf", "Hf", "Hf", "Hf", "Hf", "Hf", "N", "N", "N", "N", "N", "N", "N", "N", "N", "N", "N", "N", "N", "Hf", "Hf", "Hf", "Hf", "Hf", "Hf", "Hf", "Hf", "Hf", "Hf", "Hf", "Hf", "Hf", "N", "N", "N", "N", "N", "N", "N", "N", "N", "N", "N", "N", "N", "Hf", "Hf", "Hf", "Hf", "Hf", "Hf", "Hf", "Hf", "Hf", "Hf", "Hf", "Hf", "Hf", "N", "N", "N", "N", "N", "N", "N", "N", "N", "N", "N", "N", "N", "Hf", "Hf", "Hf", "Hf", "Hf", "Hf", "Hf", "Hf", "Hf", "Hf", "Hf", "Hf", "Hf", "N", "N", "N", "N", "N", "N", "N", "N", "N", "N", "N", "N", "N"], "positions_A": [[9.997, -1.315, 18.831], [11.025, 1.715, 19.823], [12.284, -0.185, 18.84], [14.744, 2.827, 20.216], [12.594, 3.457, 19.165], [14.452, 1.093, 18.566], [9.374, 4.745, 19.9], [10.835, 7.907, 18.953], [11.413, 5.54, 18.96], [14.805, 8.016, 20.177], [13.521, 9.364, 18.655], [13.922, 6.114, 18.716], [15.601, -1.694, 21.403], [16.808, 1.716, 20.831], [17.002, -0.459, 19.771], [20.069, 2.552, 19.087], [17.679, 3.207, 19.09], [19.18, 0.308, 18.762], [15.427, 4.417, 22.022], [15.993, 6.802, 21.826], [17.081, 5.201, 20.387], [19.693, 8.357, 18.889], [17.351, 9.122, 18.649], [18.861, 6.128, 19.0], [0.966, 7.279, 16.697], [2.604, 9.947, 16.217], [-0.056, -0.032, 16.28], [1.778, 2.606, 16.518], [3.456, 5.416, 16.222], [5.214, 8.119, 16.221], [6.935, 10.755, 16.526], [4.36, 0.91, 16.194], [6.061, 3.597, 16.203], [7.808, 6.272, 16.241], [9.599, 8.959, 16.422], [8.644, 1.782, 16.263], [10.457, 4.529, 16.212], [7.424, 8.516, 16.008], [9.1, 11.2, 16.015], [6.491, 1.339, 16.11], [8.269, 4.041, 16.154], [10.011, 6.729, 16.083], [0.414, 9.445, 16.047], [2.125, 0.415, 15.983], [10.867, 2.235, 16.173], [1.306, 4.931, 16.064], [3.071, 7.682, 16.024], [4.763, 10.391, 16.072], [3.882, 3.193, 16.133], [5.627, 5.867, 16.19], [9.981, 6.746, 13.891], [0.434, 9.444, 13.891], [9.113, 11.243, 13.891], [10.849, 2.249, 13.891], [1.302, 4.947, 13.891], [3.038, 7.646, 13.891], [4.774, 10.344, 13.891], [2.17, 0.45, 13.891], [3.906, 3.148, 13.891], [5.642, 5.847, 13.891], [7.377, 8.545, 13.891], [6.51, 1.349, 13.891], [8.245, 4.048, 13.891], [5.208, 8.095, 13.97], [6.944, 10.794, 13.97], [4.34, 0.9, 13.97], [6.076, 3.598, 13.97], [7.811, 6.296, 13.97], [9.547, 8.995, 13.97], [0.0, 0.0, 13.97], [8.679, 1.799, 13.97], [10.415, 4.497, 13.97], [0.868, 7.196, 13.97], [2.604, 9.894, 13.97], [1.736, 2.698, 13.97], [3.472, 5.397, 13.97], [7.811, 6.296, 11.617], [9.547, 8.995, 11.617], [6.944, 10.794, 11.617], [8.679, 1.799, 11.617], [10.415, 4.497, 11.617], [0.868, 7.196, 11.617], [2.604, 9.894, 11.617], [0.0, 0.0, 11.617], [1.736, 2.698, 11.617], [3.472, 5.397, 11.617], [5.208, 8.095, 11.617], [4.34, 0.9, 11.617], [6.076, 3.598, 11.617], [3.038, 7.646, 11.633], [4.774, 10.344, 11.633], [2.17, 0.45, 11.633], [3.906, 3.148, 11.633], [5.642, 5.847, 11.633], [7.377, 8.545, 11.633], [9.113, 11.243, 11.633], [6.51, 1.349, 11.633], [8.245, 4.048, 11.633], [9.981, 6.746, 11.633], [0.434, 9.444, 11.633], [10.849, 2.249, 11.633], [1.302, 4.947, 11.633], [5.642, 5.847, 9.377], [7.377, 8.545, 9.377], [4.774, 10.344, 9.377], [6.51, 1.349, 9.377], [8.245, 4.048, 9.377], [9.981, 6.746, 9.377], [0.434, 9.444, 9.377], [9.113, 11.243, 9.377], [10.849, 2.249, 9.377], [1.302, 4.947, 9.377], [3.038, 7.646, 9.377], [2.17, 0.45, 9.377], [3.906, 3.148, 9.377], [0.868, 7.196, 9.345], [2.604, 9.894, 9.345], [0.0, 0.0, 9.345], [1.736, 2.698, 9.345], [3.472, 5.397, 9.345], [5.208, 8.095, 9.345], [6.944, 10.794, 9.345], [4.34, 0.9, 9.345], [6.076, 3.598, 9.345], [7.811, 6.296, 9.345], [9.547, 8.995, 9.345], [8.679, 1.799, 9.345], [10.415, 4.497, 9.345], [3.472, 5.397, 7.206], [5.208, 8.095, 7.206], [2.604, 9.894, 7.206], [4.34, 0.9, 7.206], [6.076, 3.598, 7.206], [7.811, 6.296, 7.206], [9.547, 8.995, 7.206], [6.944, 10.794, 7.206], [8.679, 1.799, 7.206], [10.415, 4.497, 7.206], [0.868, 7.196, 7.206], [0.0, 0.0, 7.206], [1.736, 2.698, 7.206], [9.981, 6.746, 7.0], [0.434, 9.444, 7.0], [9.113, 11.243, 7.0], [10.849, 2.249, 7.0], [1.302, 4.947, 7.0], [3.038, 7.646, 7.0], [4.774, 10.344, 7.0], [2.17, 0.45, 7.0], [3.906, 3.148, 7.0], [5.642, 5.847, 7.0], [7.377, 8.545, 7.0], [6.51, 1.349, 7.0], [8.245, 4.048, 7.0]]}, "structure_after_dft": {"cell_A": [[11.283, 0.0, 0.0], [0.0, 11.693, 0.0], [0.0, 0.0, 29.022]], "symbols": ["Se", "Se", "Pd", "Pd", "Se", "Se", "Se", "Se", "Pd", "Pd", "Se", "Se", "Se", "Se", "Pd", "Pd", "Se", "Se", "Se", "Se", "Pd", "Pd", "Se", "Se", "Hf", "Hf", "Hf", "Hf", "Hf", "Hf", "Hf", "Hf", "Hf", "Hf", "Hf", "Hf", "Hf", "N", "N", "N", "N", "N", "N", "N", "N", "N", "N", "N", "N", "N", "Hf", "Hf", "Hf", "Hf", "Hf", "Hf", "Hf", "Hf", "Hf", "Hf", "Hf", "Hf", "Hf", "N", "N", "N", "N", "N", "N", "N", "N", "N", "N", "N", "N", "N", "Hf", "Hf", "Hf", "Hf", "Hf", "Hf", "Hf", "Hf", "Hf", "Hf", "Hf", "Hf", "Hf", "N", "N", "N", "N", "N", "N", "N", "N", "N", "N", "N", "N", "N", "Hf", "Hf", "Hf", "Hf", "Hf", "Hf", "Hf", "Hf", "Hf", "Hf", "Hf", "Hf", "Hf", "N", "N", "N", "N", "N", "N", "N", "N", "N", "N", "N", "N", "N", "Hf", "Hf", "Hf", "Hf", "Hf", "Hf", "Hf", "Hf", "Hf", "Hf", "Hf", "Hf", "Hf", "N", "N", "N", "N", "N", "N", "N", "N", "N", "N", "N", "N", "N"], "positions_A": [[10.239, -1.166, 18.772], [10.998, 1.647, 19.653], [12.47, -0.198, 18.894], [14.759, 2.864, 20.224], [12.584, 3.433, 19.155], [14.543, 1.108, 18.585], [9.398, 4.717, 19.539], [10.845, 7.898, 18.94], [11.521, 5.571, 18.937], [14.777, 7.956, 20.2], [13.582, 9.333, 18.655], [13.992, 6.074, 18.718], [15.491, -1.77, 21.467], [16.776, 1.681, 20.853], [16.812, -0.491, 19.823], [19.972, 2.438, 18.998], [17.641, 3.23, 19.053], [19.017, 0.164, 18.956], [15.513, 4.431, 22.015], [16.011, 6.802, 21.854], [17.161, 5.217, 20.388], [19.748, 8.476, 18.814], [17.336, 9.095, 18.667], [18.851, 6.22, 18.966], [0.928, 7.242, 16.678], [2.601, 9.926, 16.232], [-0.061, -0.04, 16.388], [1.781, 2.614, 16.504], [3.468, 5.408, 16.208], [5.219, 8.123, 16.223], [6.955, 10.761, 16.651], [4.369, 0.911, 16.17], [6.063, 3.609, 16.195], [7.78, 6.258, 16.206], [9.602, 8.94, 16.416], [8.634, 1.807, 16.227], [10.432, 4.509, 16.213], [7.413, 8.528, 16.025], [9.056, 11.234, 16.041], [6.501, 1.319, 16.139], [8.264, 4.059, 16.16], [10.024, 6.743, 16.091], [0.43, 9.421, 16.049], [2.105, 0.41, 16.021], [10.882, 2.224, 16.179], [1.301, 4.93, 16.08], [3.053, 7.679, 16.03], [4.78, 10.386, 16.084], [3.882, 3.19, 16.143], [5.622, 5.87, 16.204], [9.981, 6.746, 13.917], [0.434, 9.444, 13.917], [9.113, 11.243, 13.917], [10.849, 2.249, 13.917], [1.302, 4.947, 13.917], [3.038, 7.646, 13.917], [4.774, 10.344, 13.917], [2.17, 0.45, 13.917], [3.906, 3.148, 13.917], [5.642, 5.847, 13.917], [7.377, 8.545, 13.917], [6.51, 1.349, 13.917], [8.245, 4.048, 13.917], [5.208, 8.095, 13.943], [6.944, 10.794, 13.943], [4.34, 0.9, 13.943], [6.076, 3.598, 13.943], [7.811, 6.296, 13.943], [9.547, 8.995, 13.943], [0.0, 0.0, 13.943], [8.679, 1.799, 13.943], [10.415, 4.497, 13.943], [0.868, 7.196, 13.943], [2.604, 9.894, 13.943], [1.736, 2.698, 13.943], [3.472, 5.397, 13.943], [7.811, 6.296, 11.622], [9.547, 8.995, 11.622], [6.944, 10.794, 11.622], [8.679, 1.799, 11.622], [10.415, 4.497, 11.622], [0.868, 7.196, 11.622], [2.604, 9.894, 11.622], [0.0, 0.0, 11.622], [1.736, 2.698, 11.622], [3.472, 5.397, 11.622], [5.208, 8.095, 11.622], [4.34, 0.9, 11.622], [6.076, 3.598, 11.622], [3.038, 7.646, 11.659], [4.774, 10.344, 11.659], [2.17, 0.45, 11.659], [3.906, 3.148, 11.659], [5.642, 5.847, 11.659], [7.377, 8.545, 11.659], [9.113, 11.243, 11.659], [6.51, 1.349, 11.659], [8.245, 4.048, 11.659], [9.981, 6.746, 11.659], [0.434, 9.444, 11.659], [10.849, 2.249, 11.659], [1.302, 4.947, 11.659], [5.642, 5.847, 9.398], [7.377, 8.545, 9.398], [4.774, 10.344, 9.398], [6.51, 1.349, 9.398], [8.245, 4.048, 9.398], [9.981, 6.746, 9.398], [0.434, 9.444, 9.398], [9.113, 11.243, 9.398], [10.849, 2.249, 9.398], [1.302, 4.947, 9.398], [3.038, 7.646, 9.398], [2.17, 0.45, 9.398], [3.906, 3.148, 9.398], [0.868, 7.196, 9.367], [2.604, 9.894, 9.367], [0.0, 0.0, 9.367], [1.736, 2.698, 9.367], [3.472, 5.397, 9.367], [5.208, 8.095, 9.367], [6.944, 10.794, 9.367], [4.34, 0.9, 9.367], [6.076, 3.598, 9.367], [7.811, 6.296, 9.367], [9.547, 8.995, 9.367], [8.679, 1.799, 9.367], [10.415, 4.497, 9.367], [3.472, 5.397, 7.229], [5.208, 8.095, 7.229], [2.604, 9.894, 7.229], [4.34, 0.9, 7.229], [6.076, 3.598, 7.229], [7.811, 6.296, 7.229], [9.547, 8.995, 7.229], [6.944, 10.794, 7.229], [8.679, 1.799, 7.229], [10.415, 4.497, 7.229], [0.868, 7.196, 7.229], [0.0, 0.0, 7.229], [1.736, 2.698, 7.229], [9.981, 6.746, 7.048], [0.434, 9.444, 7.048], [9.113, 11.243, 7.048], [10.849, 2.249, 7.048], [1.302, 4.947, 7.048], [3.038, 7.646, 7.048], [4.774, 10.344, 7.048], [2.17, 0.45, 7.048], [3.906, 3.148, 7.048], [5.642, 5.847, 7.048], [7.377, 8.545, 7.048], [6.51, 1.349, 7.048], [8.245, 4.048, 7.048]]}}], "notes_on_the_results": {"notes": ["in the second cell, the atoms of the sheet's lowest plane lie from 2.37 to 2.94 Å over the contact's top plane, and the barriers are means over places that differ by up to 0.29 eV", "a bond in the sheet has changed by over 10%, so the barriers only say where the free sheet's edges would lie"]}, "run_times": ["starting structure from the learned potential PET-MAD, 2 runs (128 to 154 atoms): 106 to 196 s each on 16 vCPUs (AMD EPYC, Intel Xeon).", "r²SCAN+rVV10 relaxation in our DFT code, 3 runs (128 to 154 atoms): 1,028 to 4,211 s each on 60 vCPUs (AMD EPYC, Intel Xeon).", "r²SCAN+rVV10 single point in our DFT code, 2 runs (128 to 154 atoms): 232 to 343 s each on 60 vCPUs (AMD EPYC, Intel Xeon).", "r²SCAN+rVV10 single points on the whole and its two parts in our DFT code, 2 runs (128 to 154 atoms): 269 to 761 s each on 60 vCPUs (AMD EPYC, Intel Xeon)."]}